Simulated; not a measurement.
{"formula": "Na2Mg2NiH6", "space_group": "Pnma", "property": "surface energy and band edges", "of": {"face": "(1 0 1)", "termination": "Na, with NaH2 at 0.18 Å beneath it as cut"}, "method": {"name": "r²SCAN on a slab, with HSE06 for the band edges that are marked so", "program": "dft", "known_error": "In our tests on ten faces, ionisation energies were on average 0.4 eV off in HSE06 and 0.8 in r²SCAN, and up to 1.1 and 1.7 too low (MgO), and seven faces' affinities 0.3 and 0.4 eV off on average, and up to 0.9 and 1.2; the surface energy is untested."}, "notes": ["The band edges are the crystal's own, and leave out the face's states in the gap.", "The slab is bare and stoichiometric. A learned potential (PET-OMat) chose its cut and starting positions, from which r²SCAN relaxed it, with its middle held. A reconstruction may have been missed.", "The remaining notes are on the crystal's structure and ground state.", "The gap in r²SCAN is typically 20 to 30% too narrow, by our tests."], "caution": "Some of these results are doubtful; see the notes after them.", "values": {"surface_energy_J_per_m2": 0.48, "ionisation_energy_eV": 2.9, "electron_affinity_eV": 0.94, "ionisation_energy_hse06_eV": 3.36, "electron_affinity_hse06_eV": 0.75, "gap_at_face_eV": 1.65, "filled_surface_states_above_valence_top_eV": 0.11, "empty_surface_states_below_conduction_bottom_eV": 0.2, "tensile_surface_stress_averaged_over_directions_N_per_m": 0.5, "outer_atoms_move_out_from_slab_middle_A": {"Na": -0.11}}, "structure": {"cell": {"a": 11.311, "b": 8.36, "c": 5.345}, "sites": [["Na", "4c", 0.1063, 0.25, 0.0447], ["Na", "4c", 0.3287, 0.25, 0.5648], ["Mg", "8d", 0.1272, 0.5077, 0.5635], ["Ni", "4c", 0.4998, 0.25, 0.9443], ["H", "4c", 0.132, 0.25, 0.4731], ["H", "4c", 0.4088, 0.25, 0.1653], ["H", "8d", 0.0217, 0.6035, 0.2664], ["H", "8d", 0.2234, 0.4843, 0.8711]], "relaxed_in": "r²SCAN", "starting_structure": "a measured one from the Crystallography Open Database", "slab": {"atoms": 220, "thickness_A": 24.2, "surface_cell": {"a": 8.36, "b": 12.51, "gamma": 90.0}}}, "ground_state": {"method": "r²SCAN", "program": "dft", "energy_above_hull_meV_per_atom": 0, "magnetic_order": "none"}, "notes_on_the_results": {"notes": ["Relaxing moves H atoms by up to 1.2 Å, so the values are of a face that has rearranged, and may no longer end as it was cut.", "The lowest of the face's empty states lies only 1.14 eV under the vacuum level, and so may reach well outside the face.", "The cut breaks 11.5 Na–H (2.31 to 2.52 Å) and 3.8 Mg–H (1.98 Å) bonds per nm², besides 5.7 Na–H (2.72 to 2.82 Å) contacts, for the two new faces together.", "Another cut of this face gives 0.53 J/m²."]}, "run_times": {"this_property": ["The learned potential PET-OMat, first guess at the structure, which DFT may not use (44 atoms): 9 s on 4 vCPUs (Intel Xeon).", "The learned potential PET-OMat, screening and relaxations of candidate slabs, 5 runs: from 7 s (at most 128 atoms) to 7.4 min (at most 200 atoms, 8 faces) on 16 vCPUs, summing to 21 min.", "r²SCAN relaxation in a fixed cell, 8 runs (cell with vacuum): from 18 s (44 atoms, 6 k-points, 5 steps) to 2.1 min (220 atoms, 4 k-points, 6 steps) on 16 vCPUs (AMD EPYC), summing to 7.4 min.", "r²SCAN single point, 5 runs (44 atoms): from 17 s (30 k-points) to 36 s (12 k-points, cell with vacuum) on 4 vCPUs, summing to 2.0 min.", "r²SCAN single point, 10 runs (cell with vacuum): from 11 s (132 atoms, 2 k-points) to 2.4 min (220 atoms, 6 k-points) on 16 vCPUs, summing to 7.0 min.", "r²SCAN single point with band energies, 4 runs (cell with vacuum): from 48 s (88 atoms, 12 k-points, bands at 22 k-points) to 3.2 min (220 atoms, 6 k-points, bands at 14 k-points) on 16 vCPUs (AMD EPYC), summing to 7.4 min.", "r²SCAN single point with band energies, 2 runs (44 atoms, bands at 1 k-point): 17 s (16 k-points) and 20 s (30 k-points) on 4 vCPUs.", "HSE06 single point with band energies (44 atoms, 30 k-points, bands at 3 k-points): 67 s on 32 vCPUs (Intel Xeon).", "HSE06 single point, 4 runs (cell with vacuum): from 43 s (44 atoms, 6 k-points) to 2.5 min (132 atoms, 2 k-points) on 16 vCPUs, summing to 6.2 min.", "Together these used 14 vCPU-hours.", "These runs were for 4 cuts of its faces together."]}}